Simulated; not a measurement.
{"material": "amorphous Si₃₈H₃₅N₂₇ at 2.098 g/cm³", "nominal_atomic_percent": {"H": 35.0, "N": 27.0, "Si": 38.0}, "how_its_cells_were_made": "Learned potentials (NEPs) cooled 6 melts of about 132 atoms (starting temperature 3200 to 3600 K) at 7.6 to 29 K/ps, at the stated density. Of several coolings of each, the amorphous one of lowest energy was annealed by the learned potential PET-MAD. The amorphous ones were 1 from NEP89 and 5 from the NEP fitted to PBEsol. VASP, in r²SCAN+rVV10 without spin, then relaxed each glass's atoms at 0 K. Springs hindered gas molecules from forming while it was hot. The density is an input. So fast a quench leaves far more dangling bonds than a real film has, and the composition may really crystallise or unmix.", "cell": "Number 5 of 6. One cell's values scatter about the glass's.", "atoms_in_the_cell": {"H": 46, "N": 36, "Si": 50}, "structure": {"method": "A learned potential's quench, last relaxed in r²SCAN+rVV10 by our DFT code.", "cubic_cell_side_angstrom": 11.566, "positions_angstrom": {"H": [[1.2, 3.28, 6.58], [4.62, 9.59, 6.71], [7.95, 5.7, 2.74], [8.6, 10.52, 6.25], [10.84, 8.59, 10.62], [1.71, 6.27, 8.19], [6.23, 1.51, 0.28], [2.7, 7.24, 6.15], [5.27, 5.04, 2.26], [10.1, 10.46, 11.47], [6.19, 7.6, 4.62], [10.13, 6.74, 9.02], [9.89, 7.14, 0.62], [9.17, 2.42, 10.4], [5.82, 6.98, 11.45], [0.67, 4.81, 6.37], [4.22, 10.89, 1.16], [1.44, 7.43, 2.01], [11.55, 2.86, 0.28], [10.67, 8.92, 8.6], [3.61, 1.31, 2.61], [0.85, 8.13, 5.07], [1.2, 4.31, 3.43], [6.39, 3.16, 3.64], [7.05, 8.52, 1.16], [4.55, 2.98, 6.09], [1.59, 2.22, 11.14], [0.88, 8.57, 0.8], [10.46, 7.55, 6.54], [1.3, 2.54, 4.09], [2.97, 9.0, 4.36], [8.94, 6.4, 5.13], [6.19, 1.77, 5.48], [4.28, 8.78, 10.71], [3.07, 10.64, 0.02], [6.6, 8.49, 10.27], [1.18, 6.96, 3.56], [5.08, 5.27, 9.57], [3.16, 1.75, 4.76], [3.66, 2.99, 2.39], [4.77, 8.7, 1.82], [0.81, 9.4, 3.53], [11.47, 4.56, 9.38], [2.28, 9.51, 6.51], [3.7, 7.65, 2.58], [0.71, 8.05, 7.45]], "N": [[9.62, 11.26, 8.39], [7.57, 6.06, 9.03], [0.93, 4.14, 7.09], [4.0, 7.81, 8.4], [3.59, 10.63, 8.95], [10.31, 2.99, 3.75], [9.48, 4.37, 7.94], [6.88, 3.64, 10.53], [0.76, 11.05, 8.85], [8.25, 2.02, 8.0], [0.13, 0.32, 3.98], [8.2, 3.33, 5.54], [4.22, 0.73, 6.87], [1.39, 0.91, 6.49], [6.46, 4.04, 7.71], [5.96, 5.09, 5.27], [8.31, 4.94, 3.31], [1.51, 6.65, 2.66], [10.17, 1.28, 6.08], [8.8, 3.08, 1.24], [4.45, 7.75, 1.91], [4.06, 2.89, 11.24], [2.6, 1.68, 8.9], [3.29, 6.5, 11.05], [3.78, 5.13, 7.24], [2.13, 10.89, 11.28], [10.84, 4.96, 1.75], [2.05, 4.47, 0.92], [1.8, 8.57, 9.88], [11.33, 10.23, 6.39], [4.76, 5.06, 1.39], [2.21, 4.31, 9.69], [5.44, 1.45, 9.28], [11.23, 2.04, 8.43], [9.41, 4.98, 10.81], [0.47, 6.3, 11.11]], "Si": [[9.24, 1.35, 1.34], [5.95, 6.76, 5.81], [11.53, 0.24, 5.67], [8.38, 0.58, 3.32], [9.58, 4.01, 2.53], [1.35, 11.38, 1.18], [8.53, 3.51, 11.17], [6.88, 0.96, 8.34], [9.04, 7.49, 6.14], [4.63, 9.44, 8.19], [8.72, 11.05, 0.02], [0.15, 1.99, 3.33], [1.96, 5.41, 11.05], [2.95, 0.62, 5.7], [6.44, 4.78, 9.29], [9.25, 2.11, 4.84], [7.39, 7.22, 7.7], [7.18, 4.17, 4.4], [5.86, 0.55, 6.27], [11.53, 1.62, 1.07], [1.12, 1.06, 8.21], [9.76, 1.27, 7.76], [3.65, 3.79, 1.16], [0.58, 8.05, 11.0], [11.53, 10.46, 2.91], [4.62, 6.61, 0.67], [6.24, 11.55, 2.7], [7.52, 9.86, 1.61], [0.99, 5.08, 2.2], [0.94, 8.94, 6.29], [3.36, 7.85, 10.0], [3.69, 10.31, 4.35], [10.96, 10.26, 8.11], [4.01, 0.73, 8.56], [2.31, 4.93, 8.11], [6.04, 10.39, 4.7], [6.82, 9.11, 8.93], [9.21, 5.6, 9.2], [5.15, 4.21, 6.57], [8.06, 3.53, 7.23], [8.2, 9.49, 5.25], [9.22, 9.98, 3.2], [3.91, 6.88, 6.93], [11.06, 3.73, 8.26], [10.5, 5.83, 0.29], [8.17, 10.94, 9.34], [2.63, 2.72, 10.27], [5.66, 2.36, 10.78], [2.03, 10.3, 9.7], [3.45, 11.44, 2.34]]}}, "density": {"method": "It's an input.", "g_per_cm3": 2.1}, "pressure": {"method": "The static pressure at that density, in r²SCAN+rVV10 by our DFT code.", "known_error": "It was within 1.5 GPa of VASP's in 19 films. It depends on the quench, and isn't a prediction of a deposited film's stress.", "gpa": 1.0}, "thermal_conductivity": {"method": "Calculated by the harmonic theory of Allen and Feldman, in r²SCAN+rVV10 without spin, by our plane-wave PAW DFT code. That relaxed the cell's atoms again at its volume, to 0.003 eV/Å, and found its force constants by perturbation theory, at 500 eV and the k-point (¼, ¼, ¼). They were interpolated to 4×4×4 wavevectors, with the long-ranged forces of the Born charges. A mode's diffusivity sums its couplings to the others by the heat flux, and we gave that sum's delta function a Gaussian's standard deviation of 1.5 meV, which is four spacings of the lower half of the modes. The modes have Bose–Einstein statistics, and the structure is frozen at every temperature. Anharmonicity, the long free paths of sound waves, any electrons' heat and a film's interfaces are left out.", "known_error": "It failed its check, and can read far too low. For 17 films of silicon nitride, silicon and carbon at room temperature, it gave a median 0.7 of the measured value, and 0.4 to 1.0 for eight in ten. It told them apart no better than one constant does. Hydrogenated silicon came out at a third of the measured value, and a bulk diamond-like carbon at under a tenth. Three carbon films read 0.8 to 1.5 at room temperature, and 0.4 to 0.9 at 100 K.", "at_300_k_w_per_m_k": 0.632, "along_x_y_and_z_at_300_k_w_per_m_k": [0.748, 0.54, 0.607], "by_temperature_w_per_m_k": {"100 K": 0.305, "150 K": 0.426, "200 K": 0.514, "250 K": 0.581, "300 K": 0.632, "400 K": 0.702, "500 K": 0.745, "600 K": 0.773}}, "dielectric_response": {"method": "Perturbation theory in r²SCAN+rVV10 by our DFT code, on a shifted 2×2×2 mesh, with the ions' part from the harmonic modes at Γ. One soft mode can dominate that part in a cell.", "known_error": "These weren't checked against measurements, and defect levels in a quenched cell's gap can inflate them. In 16 cells the electronic constant was a median 7% above that of a method in VASP, and the static one 11%.", "electronic_dielectric_constant": 4.85, "static_dielectric_constant": 8.18, "mean_born_charges_e": {"H": -0.3, "N": -2.42, "Si": 2.02}}, "run_times": ["r²SCAN+rVV10 relaxation, perturbation theory with a field and Allen–Feldman sums in our DFT code (132 atoms): 1,681 s on 16 vCPUs (AMD EPYC)."]}